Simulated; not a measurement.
{"formula": "RbSmMo2O8", "space_group": "Pbcn", "property": "doping limits", "method": {"name": "r²SCAN supercells of the charged native defects, at one k-point, corrected for their size, and set against HSE06's band edges", "program": "VASP 6.6.1, with our DFT code for the band edges and the permittivity, and pydefect 0.10.1 for the correction", "known_error": "Where two crystals' limits differed by 0.75 eV or more, the one with the lower value had reached the higher measured carrier density in 26 of 26 p-type pairs, mostly against three oxides, and 36 of 47 n-type ones, and in wide gaps the limits can be too hopeful by 0.7 eV or more."}, "notes": ["A limit is the Fermi level at which the first of these native defects costs nothing, and says nothing of whether a dopant dissolves or is shallow.", "The remaining notes are on the crystal's structure and ground state.", "Sm is calculated as trivalent, with its 4f electrons held in the core, so their moment and levels are left out. Its PAW file is pslibrary's, regenerated with an added f projector that was set by agreement with VASP.", "Sm's empty 4f level may really lie below the conduction band, and narrow the gap.", "The gap in r²SCAN is usually too narrow, unless a real 4f level lies inside it."], "caution": "The crystal's structure or ground state is in some doubt; see the notes after the results.", "values": {"host_band_gap_eV": 5.11, "p_type_limit_above_valence_band_eV": null, "n_type_limit_below_conduction_band_eV": null, "growth_for_these_limits": "the best for each doping"}, "structure": {"cell": {"a": 5.142, "b": 19.161, "c": 8.147}, "sites": [["Rb", "4c", 0, 0.2282, 0.25], ["Sm", "4c", 0, 0.9945, 0.25], ["Mo", "8d", 0.0208, 0.4011, 0.5134], ["O", "8d", 0.1017, 0.3174, 0.9783], ["O", "8d", 0.2253, 0.4037, 0.3393], ["O", "8d", 0.2473, 0.4641, 0.0019], ["O", "8d", 0.2369, 0.41, 0.6834]], "relaxed_in": "r²SCAN", "starting_structure": "a measured one from the Crystallography Open Database"}, "ground_state": {"method": "r²SCAN", "program": "our DFT code", "energy_above_hull_meV_per_atom": 0, "magnetic_order_without_4f_moments": "none"}, "notes_on_the_results": {"notes": ["The limits are from vacancies of Rb, Sm, Mo and O; the vacancy of a whole MoO₄ ion; interstitial Rb, Sm, Mo and O; the antisites O on Rb, O on Sm, O on Mo, Rb on O, Sm on O, Sm on Rb, Mo on O, Mo on Rb, Mo on Sm, Rb on Sm and Sm on Mo. Of the sites of O, only three were calculated. Net charges are in brackets, with any spin. With its electrons paired, each is taken at its usual charges, or, if it has none, at growing charges of both signs, up to one that is too great for it, and beyond 4 only as far as its ions' full charges lead. Unpaired electrons are tried where one of those states has a level for them. A listed state needn't be the defect's stable one anywhere in the gap, and at a high charge may include carriers that the host traps beside it. No molecular ion was calculated as an interstitial. The supercell has 96 atoms, and its images lie 9.6 Å apart. There, at one mean-value k-point, away from Γ, VASP relaxed 150 defect structures with PBEsol, and then, with r²SCAN, each defect's best at each charge that it held. A relaxation stops, often at its first step in the second functional, once it is predicted to gain under 4 meV more in the first or 8 meV in the second, and that gain is counted. One that runs out of steps may have up to 50 meV left. The size correction (after Kumagai and Oba) uses a static permittivity taken as 6.3 to 10.8 by axis. In our DFT code's perturbation theory with r²SCAN a polar vibration is too near zero in frequency to fix the permittivity, and that vibration is taken as real and very soft.", "Aligned by the mean electrostatic potential, HSE06's valence-band top lies 0.71 eV below r²SCAN's, and its conduction-band bottom 0.36 eV above r²SCAN's, whose gap is 4.03 eV with the supercell's settings. The 4f electrons of Sm are held in the core, so any band edge, level or trapping that they would bring is left out. HSE06 can make a gap this wide too narrow, and both limits too hopeful. In our tests the limits were up to 0.7 eV too hopeful in main-group oxides and nitrides, and the gaps fell shortest in salts, while those of titanates and a tantalate were about right. The chemical potentials are bounded by the crystal's competing phases, calculated in our DFT code with r²SCAN at 0 K, and by O₂ at 1000 K and 1 bar, with free energies from CODATA and the NIST-JANAF tables. Any lower form of its own formula is ignored.", "p-type limit: not settled, since the whole cell rearranged around Mo on Rb (5+), which might pin first. The structures that did settle put it at 1.80 eV or more, counted from the valence-band top into the gap. With the Fermi level at that value, interstitial Rb (+) and Sm on Rb (2+) cost nothing. This is with chemical potentials, counted from the elements at 0 K, of −3.48 eV for Rb, −9.16 eV for Sm, −5.07 eV for Mo and −1.10 eV for O, in equilibrium with O₂ gas at 1000 K and 1 bar and solid Rb₂Mo₃O₁₀ from the Materials Project.", "In that growth, with the Fermi level at the valence-band top, the formation energies, in the order in which the donors would pin it, are −1.80 eV for interstitial Rb (+), −3.61 eV for Sm on Rb (2+), −4.90 eV for interstitial Sm (3+), −4.21 eV for Rb on O (3+), −8.23 eV for interstitial Mo (6+), −6.61 eV for interstitial Mo (5+, spin 1/2), −6.47 eV for Sm on O (5+), −3.76 eV for Mo on Sm (3+), −2.43 eV for Mo on Sm (2+, spin 1/2), −2.40 eV for the O vacancy (2+), −2.28 eV for the MoO₄ vacancy (2+), −3.62 eV for Sm on O (4+, spin 1/2), −1.65 eV for Rb on O (2+, spin 1/2), −0.83 eV for interstitial Sm (2+, spin 1/2), −0.80 eV for Sm on O (3+), −1.58 eV for Mo on O (6+, spin 1), 1.18 eV for Mo on O (4+, spin 1), 0.33 eV for the O vacancy (+, spin 1/2), 0.71 eV for Sm on Rb (+, spin 1/2), 2.96 eV for Mo on O (3+, spin 1/2), 2.97 eV for Sm on O (2+, spin 1/2), 1.63 eV for the MoO₄ vacancy (+, spin 1/2), 2.00 eV for Rb on O (+), 5.06 eV for Mo on O (2+), 2.67 eV for O on Rb (+, spin 1), 8.08 eV for O on Mo (2+), 7.21 eV for Sm on O (+, spin 1), 8.00 eV for Mo on O (+, spin 1/2) and 8.73 eV for O on Mo (+, spin 1/2). For O on Sm (+), a lower form of Mo on O (4+, spin 1), a lower form of Mo on O (6+, spin 1) and Mo on O (5+) there is only a rough estimate from PBEsol, by which each would pin the Fermi level later. Interstitial Rb (+) has 6 O at 2.77 to 2.96 Å and 2 Rb at 3.28 Å.", "n-type limit: not settled, since a calculation gave no energy for the Mo vacancy (6−) and interstitial O (2−), which might pin first. The structures that did settle put it at −0.02 eV or more, counted from the conduction-band bottom into the gap. Only with the Fermi level at that value would Rb on Sm (2−) and the Rb vacancy (−) cost nothing. This is with chemical potentials, counted from the elements at 0 K, of −1.85 eV for Rb, −5.22 eV for Sm, −0.41 eV for Mo and −2.96 eV for O, in equilibrium with solid MoO₂ from the Materials Project and solid Sm₅Mo₂O₁₂ (structure by analogy). The limit depends on how stable solid Sm₅Mo₂O₁₂ really is, for which only a predicted structure was used.", "In that growth, with the Fermi level at the conduction-band bottom, the formation energies, in the order in which the acceptors would pin it, are 0.04 eV for Rb on Sm (2−), 0.02 eV for the Rb vacancy (−), 0.97 eV for the Sm vacancy (3−), 1.94 eV for Sm on Mo (3−), 3.14 eV for Sm on Mo (2−, spin 1/2), 5.29 eV for O on Rb (3−), 5.47 eV for O on Sm (3−), 3.75 eV for the Sm vacancy (2−, spin 1/2), 8.02 eV for O on Mo (4−, spin 1), 4.84 eV for Mo on O (2−), 4.92 eV for O on Rb (2−, spin 1/2), 2.94 eV for Rb on O (−), 9.25 eV for O on Mo (3−, spin 1/2), 3.37 eV for Rb on Sm (−, spin 1/2), 6.92 eV for O on Sm (2−, spin 1/2), 5.21 eV for Mo on O (−, spin 1/2), 5.27 eV for O on Rb (−), 11.40 eV for O on Mo (2−), 6.31 eV for Sm on O (−), 9.26 eV for O on Sm (−) and 13.43 eV for O on Mo (−, spin 3/2). Where a defect costs more at a greater charge, by these energies it never takes that charge with the Fermi level in the gap. Rb on Sm (2−) has 8 O at 2.71 to 2.84 Å, where Sm had 8 O at 2.34 to 2.55 Å.", "The O vacancy (3+), interstitial Mo (7+), O on Rb (3+), O on Rb (2+), O on Sm (3+), O on Sm (2+), O on Mo (4+), O on Mo (3+), Sm on O (6+) and Mo on O (8+) are left out, since each doesn't hold that charge here, and takes electrons from the valence band or from distant atoms. O on Sm (5−), O on Sm (4−), O on Mo (6−), O on Mo (5−), Rb on O (3−), Rb on O (2−), Sm on O (3−), Sm on O (2−), Sm on Mo (4−), Mo on O (4−) and Mo on O (3−) are left out, since each doesn't hold that charge here, and gives electrons to the conduction band or to distant atoms. Whether a defect holds a charge was tested only in PBEsol or r²SCAN, so a state that is left out might be held with the Fermi level between r²SCAN's band edge and HSE06's. One of the runs for each of O on Rb (+, spin 1), O on Mo (2+), O on Rb (3−), O on Sm (5−) and O on Mo (4−, spin 1) gave no usable energy, so a cheaper form may have been missed. A hole or an electron in a wide orbital that is made of a band's own states is taken to move with that band's edge from r²SCAN to HSE06. The formation energies above include that change, which is 0.73 eV for O on Rb (3−), 0.36 eV for O on Mo (4−, spin 1) and 0.73 eV for Sm on O (−).", "The remaining notes are on the crystal's structure and ground state.", "Learned potentials relaxed some other structures of this formula and put them higher, and DFT didn't calculate them, so one may still be lower."]}, "run_times": {"this_property": ["Our DFT code, r²SCAN single point (48 atoms, 12 k-points): 25 s on 4 vCPUs (Intel Xeon).", "Our DFT code, HSE06 single point with band energies (48 atoms, 8 k-points, bands at 1 k-point): 2.6 min on 32 vCPUs (Intel Xeon).", "Our DFT code, r²SCAN single point with band energies (48 atoms, 24 k-points, bands at 4 k-points): 14 s on 16 vCPUs (AMD EPYC).", "Our DFT code, r²SCAN DFPT Γ-point phonons, permittivity and Born charges with their ground state (48 atoms, 12 k-points): 37 min on 16 vCPUs (Intel Xeon).", "pydefect, finite-size charge corrections, 197 runs: 2 to 5 s each on 4 vCPUs, summing to 8.9 min.", "Its runs, timed or not, include those on the perfect crystal, and any on an element, but not those behind its hull of competing phases."]}}